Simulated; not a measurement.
{"formula": "La2Ni4In3", "space_group": "Cmce", "property": "relaxed structure and formation energy", "method": {"name": "r²SCAN", "program": "dft", "known_error": "On alloys and other crystals with few anions or none in our tests, it missed measured formation enthalpies by 0.05 eV per atom and volumes by 1.5% on average. Its competing phases and elements may have used any of our builds. Put on one zero, their energies agreed within 0.13 meV per atom in nine of ten, but about one magnetic run in fifty ended in another state."}, "notes": ["The hull is built from a list of measured and predicted phases of these elements, in the same method. Most of those were relaxed by a learned potential and then loosely by DFT, which in a few left the potential's cell as it was.", "In our tests the cohesive energies of 22 transition metals missed by 0.4 eV per atom on average, and a compound carries its elements' errors in proportion.", "The states at the Fermi level are averaged over about 0.1 eV.", "A label such as Ni1 counts that element's sites, in the structure's order.", "The formation energy is relative to double hcp La, ferromagnetic fcc Ni and tetragonal In.", "Our list of phases has no other structure of this formula, so none was compared."], "structure": {"cell": {"a": 6.187, "b": 16.948, "c": 6.607}, "sites": [["La", "8f", 0, 0.1028, 0.4325], ["Ni", "8e", 0.25, 0.4176, 0.25], ["Ni", "8f", 0, 0.1592, 0.0015], ["In", "4a", 0, 0, 0], ["In", "8e", 0.25, 0.2589, 0.25]], "relaxed_in": "r²SCAN", "before_relaxation": {"source": "a guess, made by putting other elements into a known structure and scaling its cell", "space_group": "Cmce", "cell": {"a": 5.796, "b": 16.418, "c": 7.254}, "sites": [["La", "8f", 0, 0.1028, 0.4132], ["Ni", "8e", 0.25, 0.4287, 0.25], ["Ni", "8f", 0, 0.1662, 0.0276], ["In", "4a", 0, 0, 0], ["In", "8e", 0.25, 0.2646, 0.25]]}}, "values": {"formation_energy_eV_per_atom": -0.374, "energy_above_hull_meV_per_atom": 65, "cohesive_energy_eV_per_atom": 4.12, "band_gap_eV": 0.0, "states_at_fermi_level_per_eV_per_atom": 0.63, "unenhanced_sommerfeld_coefficient_mJ_per_K2_per_mol_of_atoms": 1.49, "density_g_per_cm3": 8.22, "volume_Å3_per_atom": 19.24, "magnetic_order": "none", "dimensions_of_bonding": 3, "is_polar": false, "nearest_neighbours_Å": {"Ni–Ni": 2.62, "La–Ni": 2.63, "Ni–In": 2.66}, "neighbours": {"La": "5 Ni (2 at 2.63, 1 at 3.00 and 2 at 3.27 Å, the nearest two 72° apart), 7 In at 3.29 to 3.58 Å and 3 La (1 at 3.60 and 2 at 3.92 Å) [3 more Ni at 3.70 to 3.88 Å]", "Ni1": "4 Ni (2 at 2.62 and 2 at 3.09 Å), 2 La at 2.63 Å and 3 In (2 at 2.66 and 1 at 2.69 Å)", "Ni2": "2 Ni at 2.62 Å, 5 In (2 at 2.66, 1 at 2.70 and 2 at 2.82 Å) and 3 La (1 at 3.00 and 2 at 3.27 Å)", "In1": "6 Ni (4 at 2.66 and 2 at 2.70 Å) and 6 La (2 at 3.35 and 4 at 3.58 Å) [distorted icosahedron]", "In2": "5 Ni (2 at 2.66, 1 at 2.69 and 2 at 2.82 Å), 4 In (2 at 3.09 and 2 at 3.32 Å) and 4 La (2 at 3.29 and 2 at 3.50 Å)"}, "lowest_mixture_of_other_formulas": [{"formula": "LaNi2In2", "space_group": "C2/m", "share_of_atoms": 0.667, "formation_energy_eV_per_atom": -0.449, "structure_is_from": "Alexandria"}, {"formula": "LaNiIn", "space_group": "C2/m", "share_of_atoms": 0.2, "formation_energy_eV_per_atom": -0.543, "structure_is_from": "OQMD"}, {"formula": "LaNi5", "space_group": "P6/mmm", "share_of_atoms": 0.133, "formation_energy_eV_per_atom": -0.235, "structure_is_from": "the Materials Project"}], "energy_above_that_mixture_meV_per_atom": 65}, "notes_on_the_results": {"notes": ["DFT reaches this structure both by itself and after a learned potential has taken the relaxation's first steps. No distortion of lower symmetry was looked for, except any that an order of spins or orbitals brings, so the crystal may be unstable against one.", "No lower state came from starting with parallel or opposed spins."]}, "run_times": {"relaxation_and_ground_state": ["The learned potential PET-OMat, first guess at the structure, which DFT may not use (18 atoms): 10 s on 4 vCPUs (AMD EPYC).", "r²SCAN single point, 3 runs (18 atoms): from 22 s (120 k-points, light settings) to 34 s (36 k-points, spin-polarised) on 4 vCPUs (Intel Xeon), summing to 88 s.", "r²SCAN single point, 10 runs: from 12 s to 44 s (both of those: 18 atoms, 120 k-points, spin-polarised, light settings) on 16 vCPUs, summing to 4.6 min.", "r²SCAN relaxation, 4 runs (18 atoms): from 15 s (48 k-points, 2 steps) to 42 s (48 k-points, spin-polarised, 6 steps) on 16 vCPUs (Intel Xeon), summing to 2.0 min.", "r²SCAN single point with band energies (18 atoms, 144 k-points, bands at 116 k-points): 42 s on 16 vCPUs (Intel Xeon).", "Together these used 2.1 vCPU-hours."]}}